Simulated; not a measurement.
{"formula": "ZrSnO4", "space_group": "I-4m2", "property": "band gap under pressure", "method": {"name": "r²SCAN, from cells of slightly less and more volume with the shape and atoms relaxed, at 0 K", "program": "dft", "known_error": "In our tests of r²SCAN on nine mostly stiff crystals without moments, the gap's dE/d ln V was on average 1.0 eV from the measured one and its dE/dP 7 meV per GPa, though a soft crystal's error per GPa can be many times that."}, "notes": ["The slopes leave out spin–orbit coupling, which can change them.", "The remaining notes are on the crystal's structure and ground state.", "The gap in r²SCAN is typically 20 to 30% too narrow, by our tests."], "caution": "The crystal's structure or ground state is in some doubt; see the notes after the results.", "values": {"gap_slope_with_pressure_meV_per_GPa": 42.0, "gap_slope_with_log_volume_eV": -7.46, "least_direct_gap_slope_with_log_volume_eV": -9.39, "hydrostatic_bulk_modulus_GPa": 177}, "structure": {"cell": {"a": 3.969, "c": 10.718}, "sites": [["Zr", "2a", 0, 0, 0], ["Sn", "2c", 0, 0.5, 0.25], ["O", "4e", 0, 0, 0.2027], ["O", "4f", 0, 0.5, 0.0541]], "relaxed_in": "r²SCAN", "starting_structure": "a calculated one from the Alexandria database"}, "ground_state": {"method": "r²SCAN", "program": "dft", "energy_above_hull_meV_per_atom": 86, "band_gap_eV": 3.92, "band_gap_with_spin_orbit_eV": 3.92, "magnetic_order": "none"}, "notes_on_the_results": {"notes": ["With 2% less and more volume (steps of 0.02 in ln V), and the shape and atoms relaxed, the pressure changes by +3.70 and −3.40 GPa, which is a bulk modulus of 177 GPa. Each 1% of volume changes a by 0.29% and c by 0.43%.", "The r²SCAN gap changes by +150 meV when squeezed and by −148 meV when stretched, so dE/d ln V is −7.46 eV and dE/dP is 42.0 meV per GPa.", "The least direct gap changes by +189 meV when squeezed and by −186 meV when stretched, so its dE/d ln V is −9.39 eV and its dE/dP is 52.9 meV per GPa.", "The remaining notes are on the crystal's structure and ground state.", "Another structure of this formula, one from Alexandria in space group Cmmm, lies 44 meV per atom below the crystal."]}, "run_times": {"this_property": ["r²SCAN relaxation in a fixed cell, 5 runs (6 atoms, 512 k-points): from 8 s (1 step) to 15 s (4 steps) on 4 vCPUs (AMD EPYC), summing to 57 s.", "r²SCAN single point with band energies, 3 runs (6 atoms, 128 k-points): from 6 s (bands at 50 k-points) to 7 s (bands at 39 k-points) on 4 vCPUs (AMD EPYC), summing to 20 s.", "Together these used 5.1 vCPU-minutes."]}}